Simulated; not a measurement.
{"formula": "Ba2Ni2CuN2", "space_group": "Cmce", "property": "electric field gradients and quadrupole couplings", "method": {"name": "r²SCAN", "program": "our DFT code", "known_error": "In our tests on 74 crystals, none a known magnet or with a U, 83 quadrupole couplings lay typically 10% from the measured ones, but small ones can be far off, and in four salts with nearly degenerate d orbitals Fe's Mössbauer splittings were mostly 1.6 to 3 times too large."}, "notes": ["The gradients are for atoms at rest. Vzz is the tensor's principal value of largest size. A coupling is the size of eQVzz/h, for the isotope's tabulated quadrupole moment Q (Stone, IAEA, INDC(NDS)-0833, 2021).", "The gradient at Ni is less sure than the known error says. In our repeats of gradients over 0.3 × 10²¹ V/m² that passed our other checks, our DFT code's and VASP's sizes differed by over a quarter at 17 of 48 sites of Ni and 12 of 44 of Ir, against 4% of all others.", "The gradients are those of the magnetic state, whose order, uneven filling of the orbitals or slight distortion can give a site a gradient or an asymmetry that the structure's symmetry forbids. Where it makes a site's atoms differ, the largest is given. An NQR line leaves out the hyperfine field of that order, which would split it."], "caution": "Some of these results are doubtful; see the notes after them.", "values": {"sites": {"Ba": {"Vzz_1e21_V_per_m2": -14.1, "asymmetry": 0.81, "isotope": "137Ba", "quadrupole_coupling_size_MHz": 80.6, "highest_NQR_line_MHz": 44.5}, "Ni": {"Vzz_1e21_V_per_m2": -5.06, "asymmetry": 0.35, "isotope": "61Ni", "quadrupole_coupling_size_MHz": 19.8, "highest_NQR_line_MHz": 10.1}, "Cu": {"Vzz_1e21_V_per_m2": -7.36, "asymmetry": 0.9, "Vzz_axis": "towards a neighbouring N", "isotope": "63Cu", "quadrupole_coupling_size_MHz": 39.1, "highest_NQR_line_MHz": 22.1}, "N": {"Vzz_1e21_V_per_m2": -1.97, "asymmetry": 0.96, "isotope": "14N", "quadrupole_coupling_size_MHz": 0.972, "highest_NQR_line_MHz": 0.963}}}, "structure": {"cell": {"a": 7.117, "b": 10.324, "c": 7.498}, "sites": [["Ba", "8f", 0, 0.1669, 0.411], ["Ni", "8e", 0.25, 0.4215, 0.25], ["Cu", "4a", 0, 0, 0], ["N", "8f", 0, 0.0746, 0.768]], "relaxed_in": "r²SCAN", "starting_structure": "a calculated one, made by putting other elements into a structure from the Materials Project or the Crystallography Open Database and relaxing it with the learned potential PET-OMat"}, "ground_state": {"method": "r²SCAN", "program": "our DFT code", "energy_above_hull_meV_per_atom": 53, "magnetic_order": "antiferromagnetic"}, "notes_on_the_results": {"notes": ["By Löwdin's projections, Cu's d orbitals hold 9.61 electrons, and dxy + dx²−y² − (dxz + dyz)/2 − dz² is +0.26, with z along the axis of Vzz. These counts move charge from anions to cations, so they compare only between sites with like neighbours, and to about 0.03 electron. A positive imbalance makes Vzz more positive, but uneven p orbitals, which aren't counted, often outweigh it.", "At Ba, Ni and N, a coarser mesh of k-points may change the gradient by up to a quarter, or by 0.04 × 10²¹ V/m² where it is small.", "Where the asymmetry is near 1, Vzz's sign and axis say little.", "The remaining notes are on the crystal's structure and ground state.", "DFT often gives a metal weak moments that the real one lacks, so this one's may not be real.", "Without a U, r²SCAN may turn an insulating nitride with moments into a metal: in our tests HSE06 opened a gap of over 0.3 eV in 12 of 40 such metals."]}, "run_times": {"this_property": ["Our DFT code, r²SCAN single point with electric field gradients, 2 runs (28 atoms, spin-polarised): 71 s (200 k-points) and 73 s (96 k-points) on 16 vCPUs (AMD EPYC).", "Our DFT code, r²SCAN single point (28 atoms, 180 k-points, spin-polarised): 2.8 min on 16 vCPUs (AMD EPYC).", "Together these used 82 vCPU-minutes."]}}